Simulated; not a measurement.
{"formula": "VCrMn2", "space_group": "P4/mmm", "property": "plasma frequency and Fermi velocity", "method": {"name": "r²SCAN", "program": "The DFT code and BoltzTraP2 26.3.1", "known_error": "In our tests on 28 metals, its plasma frequencies missed the measured ones by 13% in the median and were mostly too high, most of all in the magnets Fe and FeSn, at 1.7 and 2.6 times the measured."}, "notes": ["BoltzTraP2 interpolated the bands from 336 irreducible k-points. The sums over the Fermi surface are at 300 K, without spin–orbit coupling. The plasma frequency is Drude's, unscreened. All electrons are taken to have one mean free path λ, which isn't calculated. Correlations that make electrons heavier are left out.", "These are the figures of the magnetic order that is given, and can change much with that order.", "The remaining notes are on the crystal's structure and ground state.", "r²SCAN can give a metal moments that are too large, or that the real one lacks, and can choose the wrong order.", "r²SCAN's large moments on Mn made several metals' volumes over 5% too large in our tests."], "structure": {"cell": {"a": 4.278, "c": 3.021}, "sites": [["V", "1a", 0, 0, 0], ["Cr", "1c", 0.5, 0.5, 0], ["Mn", "2e", 0, 0.5, 0.5]], "relaxed_in": "r²SCAN", "starting_structure": "a calculated one from the Alexandria database"}, "values": {"plasma_frequency_eV": 4.82, "rms_fermi_velocity_1e5_m_per_s": 6.35, "resistivity_times_mean_free_path_1e-16_ohm_m2": 13.7, "lowest_plasma_frequency_eV": 4.79, "highest_plasma_frequency_eV": 4.88, "resistivity_times_mean_free_path_along_best_axis_1e-16_ohm_m2": 13.4, "resistivity_times_mean_free_path_along_worst_axis_1e-16_ohm_m2": 13.9, "spin_polarisation_of_current_percent": 100}, "ground_state": {"method": "r²SCAN", "program": "dft", "energy_above_hull_meV_per_atom": 0, "magnetic_order": "ferrimagnetic"}, "notes_on_the_results": {"notes": ["The plasma frequency is 4.79 eV in the ab plane and 4.88 along c, with a root mean square of 4.82.", "The resistivity times λ is 13.9 × 10⁻¹⁶ Ω m² in the ab plane and 13.4 along c, with a harmonic mean of 13.7.", "The mean plasma frequency is 4.82 eV for the majority spin and 0.17 eV for the minority spin, which add in squares. In these sums the two spins have 0.30 and 0.00 states per eV and atom. With one relaxation time, the current's spin polarisation is 100%, in favour of the majority spin."]}, "run_times": {"this_property": ["r²SCAN single point with band energies (4 atoms, 3,630 k-points, bands at 135 k-points, spin-polarised): 32 s on 4 vCPUs (AMD EPYC).", "r²SCAN single point with band energies, 2 runs (4 atoms, 3,630 k-points, spin-polarised): 11 s (bands at 336 k-points) and 17 s (bands at 320 k-points) on 16 vCPUs (AMD EPYC).", "BoltzTraP2, band interpolation and Boltzmann transport, 2 runs (4 atoms): 12 s (10 bands, 135 irreducible k-points) and 16 s (12 bands, 336 irreducible k-points) on 4 vCPUs (AMD EPYC).", "Together these used 11 vCPU-minutes."]}}